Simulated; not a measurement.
{"material": "amorphous Si₇₃C₂₇ at 2.321 g/cm³", "family": "covalent amorphous films", "design": {"base": "Si", "second": "C", "second_percent": 27, "third": null, "third_percent": 0, "fourth": null, "fourth_percent": 0, "packing": 95}, "nominal_atomic_percent": {"C": 27.0, "Si": 73.0}, "method": "One cell of this glass, which learned potentials quenched from the melt and DFT then relaxed. One cell's values scatter about the glass's. Springs hindered gas molecules from forming while it was hot, and where there is Si they also hinder any O from bonding to C or H. The density is an input. So fast a quench leaves far more dangling bonds than a real film has, and the composition may really crystallise or unmix. VASP then calculated the cells in r²SCAN+rVV10 at one k-point, without spin. A cell counts as relaxed if no force is over 0.15 eV/Å. A learned potential proposes how the ions follow a strain or a field, and directions in which it slides are pinned. That can leave one cell's modulus a fifth too high. The moduli are Voigt's averages, an upper bound. Neighbours are counted within 0.4 Å of the sum of their covalent radii but not across four-membered rings, and their means are over the atoms other than hydrogen. The mean bond length averages each kind of bond's median, and leaves out bonds to hydrogen. The formation energy is from the elements' crystals and molecules, whose runs had their own cutoff and k-meshes, with no correction. The electrons' responses are plain r²SCAN's. The spectrum is of independent electrons on a finer mesh, with the empty bands raised by HSE06's shift. The index is at 633 nm, from ε∞ in a finite field, with that spectrum's dispersion. A defect's absorption can pull a cell's index below √ε∞.", "check_against_measurements": {"summary": "Against measurements on deposited films, at their measured densities, this method's mean error, and its root-mean-square error in a change, were: Young's modulus 15% high and 31% (9 cases, and 4 with no value); index 31% high and 76% (10 cases, and 7 with no value); dielectric constant κ 4% low and 23% (13 cases, and 1 with no value). Over amorphous materials of all sorts, they were 1% high and 2% for 50 bond lengths, and 1% high and 13% for 53 coordination numbers. The index did no better than predicting no change. No formation energy or thermal conductivity was compared.", "properties": {"Young's modulus": {"bar": "missed, with an error in a change of 31%, against a bar of 22% and 143% for predicting no change", "least_change_taken_as_resolved": "37%"}, "dielectric constant κ": {"bar": "missed, with an error in a change of 23%, against a bar of 15% and 40% for predicting no change", "least_change_taken_as_resolved": "27%"}, "mean bond length": {"bar": "missed, with an error in a change of 2.7% among films, against a bar of 2% and 22% for predicting no change", "least_change_taken_as_resolved": "4%"}, "mean coordination number": {"bar": "missed, with an error in a change of 13% (15% among films), against a bar of 10% and 69% for predicting no change", "least_change_taken_as_resolved": "17%"}}, "failed": {"refractive index": "an error in a change of 76%, against a bar of 3.5% and 18% for predicting no change"}}, "atoms_in_the_cell": {"C": 27, "Si": 73}, "density_g_per_cm3": 2.321, "youngs_modulus_gpa": 142.279, "mean_coordination": 3.96, "mean_bond_length_angstrom": 2.145, "formation_energy_ev_per_atom": 0.276, "pressure_gpa": -4.601, "bulk_modulus_gpa": 76.799, "shear_modulus_gpa": 59.719, "failures": [], "structure_from_the_learned_potential": {"cubic_cell_side_angstrom": 11.932, "positions_angstrom": {"C": [[10.321, 2.516, 3.48], [0.592, 6.188, 5.079], [1.29, 6.676, 2.091], [5.546, 3.411, 6.041], [2.536, 7.53, 7.1], [4.896, 8.962, 3.21], [6.515, 10.698, 10.809], [8.167, 11.012, 7.843], [7.312, 1.944, 8.262], [5.06, 11.709, 8.555], [4.243, 9.987, 6.051], [9.328, 11.922, 5.067], [4.478, 2.932, 9.031], [3.764, 11.756, 3.424], [6.216, 8.915, 8.201], [3.442, 6.366, 4.254], [8.092, 2.607, 5.408], [3.732, 5.082, 1.533], [6.219, 6.353, 2.66], [3.664, 5.262, 7.455], [5.561, 7.136, 5.825], [8.068, 5.381, 5.57], [7.178, 9.601, 5.278], [6.115, 0.369, 5.712], [6.621, 4.998, 8.204], [7.141, 1.33, 2.882], [1.976, 9.051, 4.58]], "Si": [[5.149, 7.183, 3.872], [4.038, 8.997, 1.449], [10.533, 4.28, 2.63], [6.701, 6.162, 9.686], [5.047, 9.484, 11.159], [0.816, 6.736, 6.938], [4.495, 3.988, 10.619], [1.79, 7.181, 3.945], [4.605, 11.691, 6.74], [3.668, 10.002, 4.219], [8.813, 4.054, 11.123], [8.745, 1.558, 4.057], [8.312, 9.274, 1.796], [10.981, 6.162, 4.019], [2.877, 11.205, 1.717], [1.947, 4.485, 7.473], [7.782, 7.822, 8.36], [5.786, 8.908, 6.365], [1.847, 1.884, 10.889], [6.586, 9.889, 3.468], [5.93, 0.58, 11.367], [10.446, 0.892, 6.459], [2.548, 4.001, 0.199], [0.319, 11.453, 1.371], [8.078, 10.772, 11.886], [7.707, 11.239, 5.984], [10.696, 9.681, 2.187], [5.189, 7.898, 9.425], [6.585, 4.685, 11.456], [6.578, 10.598, 8.88], [8.854, 6.691, 4.524], [6.292, 3.089, 2.84], [9.36, 9.419, 7.733], [7.007, 6.248, 6.795], [4.582, 3.06, 4.476], [9.1, 3.931, 6.313], [1.633, 3.062, 3.348], [3.547, 0.415, 11.653], [3.394, 4.734, 3.36], [11.798, 8.964, 7.681], [6.714, 1.981, 6.416], [5.705, 1.48, 9.212], [2.902, 5.907, 10.757], [0.84, 4.708, 1.802], [2.658, 2.501, 8.643], [3.023, 1.356, 4.299], [7.617, 0.912, 1.093], [5.065, 4.122, 7.682], [3.823, 6.484, 6.09], [5.618, 5.044, 1.578], [2.925, 6.794, 1.05], [8.029, 3.729, 8.527], [8.858, 8.783, 5.476], [2.609, 9.183, 6.41], [8.862, 0.73, 8.378], [1.215, 10.635, 9.007], [3.32, 6.737, 8.615], [2.637, 1.091, 6.627], [0.998, 4.27, 5.309], [3.639, 10.925, 9.733], [10.287, 10.329, 4.43], [9.764, 0.267, 10.622], [0.705, 11.776, 6.943], [9.563, 5.71, 1.008], [9.541, 2.015, 0.269], [10.968, 2.953, 5.289], [0.471, 9.937, 5.475], [6.992, 4.022, 4.863], [5.836, 0.163, 3.766], [11.397, 7.302, 1.988], [0.22, 11.897, 10.892], [11.383, 1.81, 2.021], [7.931, 6.906, 2.327]]}}, "structure_relaxed_by_dft": {"cubic_cell_side_angstrom": 11.932, "positions_angstrom": {"C": [[10.308, 2.535, 3.497], [0.606, 6.147, 5.056], [1.305, 6.698, 2.071], [5.536, 3.428, 6.039], [2.503, 7.515, 7.113], [4.907, 8.97, 3.214], [6.519, 10.704, 10.826], [8.164, 11.005, 7.854], [7.316, 1.943, 8.283], [5.055, 11.714, 8.567], [4.222, 9.981, 6.054], [9.33, 11.915, 5.086], [4.47, 2.947, 9.031], [3.78, 11.779, 3.419], [6.223, 8.909, 8.216], [3.452, 6.357, 4.237], [8.105, 2.598, 5.446], [3.748, 5.144, 1.515], [6.239, 6.393, 2.632], [3.649, 5.263, 7.454], [5.553, 7.136, 5.822], [8.074, 5.377, 5.558], [7.17, 9.6, 5.293], [6.097, 0.374, 5.735], [6.63, 5.002, 8.208], [7.143, 1.334, 2.906], [1.972, 9.049, 4.55]], "Si": [[5.161, 7.186, 3.86], [4.065, 9.013, 1.447], [10.576, 4.289, 2.634], [6.701, 6.169, 9.703], [5.057, 9.474, 11.153], [0.798, 6.67, 6.927], [4.46, 3.979, 10.65], [1.798, 7.16, 3.926], [4.595, 11.688, 6.756], [3.675, 10.028, 4.195], [8.777, 4.023, 11.09], [8.74, 1.56, 4.081], [8.311, 9.292, 1.805], [10.991, 6.193, 3.993], [2.9, 11.22, 1.705], [1.923, 4.458, 7.45], [7.807, 7.814, 8.367], [5.782, 8.9, 6.383], [1.795, 1.891, 10.878], [6.59, 9.898, 3.486], [5.915, 0.612, 11.386], [10.445, 0.894, 6.478], [2.548, 4.032, 0.184], [0.344, 11.446, 1.368], [8.087, 10.778, 11.897], [7.687, 11.238, 6.004], [10.708, 9.698, 2.189], [5.19, 7.874, 9.439], [6.565, 4.684, 11.464], [6.569, 10.596, 8.894], [8.87, 6.684, 4.519], [6.268, 3.098, 2.861], [9.369, 9.412, 7.717], [7.004, 6.246, 6.783], [4.551, 3.078, 4.488], [9.094, 3.944, 6.344], [1.591, 2.968, 3.27], [3.522, 0.464, 11.652], [3.406, 4.74, 3.308], [11.81, 8.915, 7.648], [6.709, 1.989, 6.432], [5.693, 1.492, 9.227], [2.858, 5.93, 10.743], [0.887, 4.756, 1.808], [2.648, 2.498, 8.641], [3.01, 1.379, 4.278], [7.642, 0.916, 1.116], [5.068, 4.134, 7.693], [3.831, 6.461, 6.073], [5.627, 5.066, 1.582], [2.949, 6.838, 1.017], [8.036, 3.731, 8.54], [8.85, 8.77, 5.479], [2.658, 9.078, 6.309], [8.86, 0.728, 8.397], [1.195, 10.6, 9.038], [3.317, 6.745, 8.628], [2.616, 1.091, 6.62], [1.017, 4.204, 5.27], [3.642, 10.929, 9.78], [10.259, 10.317, 4.428], [9.777, 0.257, 10.632], [0.7, 11.749, 6.952], [9.576, 5.692, 1.004], [9.577, 2.031, 0.266], [10.948, 2.978, 5.327], [0.448, 9.917, 5.445], [7.004, 4.011, 4.869], [5.846, 0.173, 3.78], [11.393, 7.326, 1.958], [0.223, 11.883, 10.873], [11.43, 1.797, 2.085], [7.962, 6.937, 2.312]]}}, "run_times": ["melt and quenches on learned NEPs in LAMMPS, and an anneal on PET-MAD-S 1.6, 6 runs (100 atoms): 2,210 to 5,058 s each on 4 vCPUs (AMD EPYC, Intel Xeon).", "r²SCAN+rVV10 relaxation in VASP, 5 runs (100 atoms): 379 to 840 s each on 16 vCPUs (AMD EPYC, Intel Xeon).", "a step, with no result, 3 runs: 52 to 150 s each on 16 vCPUs (AMD EPYC, Intel Xeon).", "r²SCAN+rVV10 elastic constants in VASP, 5 runs (100 atoms): 679 to 1,589 s each on 16 vCPUs (AMD EPYC, Intel Xeon).", "HSE06 levels in VASP, 3 runs (100 atoms): 100 to 148 s each on 16 vCPUs (AMD EPYC).", "r²SCAN optical spectrum in VASP, 3 runs (100 atoms): 627 to 825 s each on 16 vCPUs (AMD EPYC, Intel Xeon)."]}